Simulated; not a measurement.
{"material": "Si/Si₀.₅₉₃₇₅Ge₀.₄₀₆₂₅ on Si₀.₇₅Ge₀.₂₅(001)", "family": "junctions of silicon, germanium and tin", "design": {"substrate": "Si0.75Ge0.25", "face": "001", "first": "Si", "second": "Si0.59375Ge0.40625"}, "junction": "Si/Si₀.₅₉₃₇₅Ge₀.₄₀₆₂₅ on Si₀.₇₅Ge₀.₂₅(001)", "substrate": "Si0.75Ge0.25", "face": "001", "method": "VASP. Each layer is strained to the substrate's lattice and relaxed in r²SCAN+rVV10. Its band edges are HSE06's, plus the shift that spin–orbit coupling gives the valence edge in r²SCAN. A superlattice of the two, relaxed in r²SCAN, lines them up. An alloy's conduction edge is the centre of its lowest unfolded valley. Its valence edge comes from the centre of its cell's three top levels, split again by the standard three-band formula, with its parents' calculated splitting under this strain and the cell's own strength of spin–orbit coupling.", "check_against_measurements": {"summary": "Against 19 measured junctions on (001), the barrier for holes missed by 0.10 eV on average, which passed narrowly. Most were measured by only one laboratory each, 17 have pure silicon as one side, and only three differ in tin, by up to 10%. The four barriers for electrons all join silicon to alloys with at most 35% germanium, so those in germanium-rich or tin alloys are unchecked, as are junctions of germanium with its tin alloys, the (110) face and the gaps.", "properties": {"barrier for holes": {"bar": "met", "least_change_taken_as_resolved": "0.2 eV"}, "barrier for electrons": {"bar": "missed, with only four measured junctions against the six needed, though those were 0.05 eV off on average", "least_change_taken_as_resolved": "0.2 eV"}}}, "limits": "The atoms are at rest and the interfaces abrupt. Each layer is taken as coherent and uniform, whether or not it could be grown so. This method's gaps are mostly too small, by up to about 0.3 eV in cubic III–V compounds, 0.5 in cubic II–VI ones and 0.9 in ZnO, so it can close a narrow gap that is really open. Against the centre of the top levels in cells of 256 atoms, in r²SCAN without spin–orbit coupling, an alloy's valence edge was mostly within 0.04 eV, but up to 0.12 too low in alloys of very unlike anions, whose highest, partly localised level lay up to 0.18 above it. The small cell also mixes the valleys, so the conduction edge can lie 0.3 eV above the cell's lowest level, and is then uncertain by about 0.1.", "definition": "A barrier is the step in energy that a carrier meets in passing from the first layer into the second, as the mean of the superlattice's two interfaces. For electrons it is the second layer's conduction edge less the first's, and for holes the first layer's valence edge less the second's.", "barriers_eV": {"HSE06": {"electrons": 0.296, "holes": -0.257}, "HSE06 with spin–orbit coupling": {"electrons": 0.296, "holes": -0.305}}, "alignment_as_calculated": "of type II, with electrons in the first layer and holes in the second, whose edges lie 0.66 eV apart", "first_layer": {"material": "Si", "cell": "four atoms", "unstrained_a_by_Vegards_law_A": 5.432, "mean_strain_in_plane_percent": 0.99, "strain_along_growth_axis_percent": -0.77, "mean_tensile_stress_in_plane_GPa": 1.8, "mean_bond_lengths_A": {"Si–Si": 2.362}, "band_gap_eV": {"HSE06": 0.964, "HSE06 with spin–orbit coupling": 0.961}, "HSE06_valleys_above_conduction_edge_eV": {"Δ": [0.16, 0.16, 0.0], "X": [0.31, 0.31, 0.16], "L": [1.12, 1.12, 1.12, 1.12], "Γ": [2.22]}, "r2SCAN_splitting_of_top_two_valence_bands_eV": 0.117, "structure_before_relaxing": {"cell_A": [[3.879, 0.0, 0.0], [0.0, 3.879, 0.0], [0.0, 0.0, 5.382]], "symbols": ["Si", "Si", "Si", "Si"], "positions_A": [[0.0, 0.0, 0.673], [1.94, 0.0, 2.018], [1.94, 1.94, 3.364], [0.0, 1.94, 4.709]]}, "structure_after_relaxing": {"cell_A": [[3.879, 0.0, 0.0], [0.0, 3.879, 0.0], [0.0, 0.0, 5.39]], "symbols": ["Si", "Si", "Si", "Si"], "positions_A": [[-0.0, 0.0, 0.674], [1.94, -0.0, 2.021], [1.94, 1.94, 3.369], [0.0, 1.94, 4.716]]}}, "second_layer": {"material": "Si0.59375Ge0.40625", "cell": "one special quasirandom structure of 32 atoms", "unstrained_a_by_Vegards_law_A": 5.521, "mean_strain_in_plane_percent": -0.63, "strain_along_growth_axis_percent": 0.23, "mean_tensile_stress_in_plane_GPa": -0.8, "mean_bond_lengths_A": {"Ge–Ge": 2.426, "Si–Ge": 2.39, "Si–Si": 2.352}, "band_gap_eV": {"HSE06": 1.004, "HSE06 with spin–orbit coupling": 0.951}, "HSE06_valleys_above_conduction_edge_eV": {"Δ": [0.0, 0.0, 0.05], "X": [0.12, 0.12, 0.15], "L": [0.61, 0.6, 0.62, 0.6], "Γ": [1.83]}, "splitting_of_top_two_valence_bands_from_its_parents_under_this_strain_eV": 0.048, "small_cells_own_highest_level_above_the_valence_edge_eV": 0.005, "structure_before_relaxing": {"cell_A": [[7.758, 0.0, 0.0], [0.0, 7.758, 0.0], [0.0, 0.0, 11.108]], "symbols": ["Ge", "Si", "Si", "Si", "Ge", "Ge", "Si", "Si", "Ge", "Si", "Si", "Si", "Si", "Si", "Si", "Ge", "Ge", "Si", "Ge", "Si", "Si", "Ge", "Ge", "Ge", "Si", "Si", "Si", "Ge", "Si", "Ge", "Ge", "Si"], "positions_A": [[0.0, 0.0, 0.694], [1.94, 0.0, 2.083], [1.94, 1.94, 3.471], [0.0, 1.94, 4.86], [0.0, 0.0, 6.248], [1.94, 0.0, 7.637], [1.94, 1.94, 9.025], [0.0, 1.94, 10.414], [0.0, 3.879, 0.694], [1.94, 3.879, 2.083], [1.94, 5.819, 3.471], [0.0, 5.819, 4.86], [0.0, 3.879, 6.248], [1.94, 3.879, 7.637], [1.94, 5.819, 9.025], [0.0, 5.819, 10.414], [3.879, 0.0, 0.694], [5.819, 0.0, 2.083], [5.819, 1.94, 3.471], [3.879, 1.94, 4.86], [3.879, 0.0, 6.248], [5.819, 0.0, 7.637], [5.819, 1.94, 9.025], [3.879, 1.94, 10.414], [3.879, 3.879, 0.694], [5.819, 3.879, 2.083], [5.819, 5.819, 3.471], [3.879, 5.819, 4.86], [3.879, 3.879, 6.248], [5.819, 3.879, 7.637], [5.819, 5.819, 9.025], [3.879, 5.819, 10.414]]}, "structure_after_relaxing": {"cell_A": [[7.758, 0.0, 0.0], [0.0, 7.758, 0.0], [0.0, 0.0, 11.068]], "symbols": ["Ge", "Si", "Si", "Si", "Ge", "Ge", "Si", "Si", "Ge", "Si", "Si", "Si", "Si", "Si", "Si", "Ge", "Ge", "Si", "Ge", "Si", "Si", "Ge", "Ge", "Ge", "Si", "Si", "Si", "Ge", "Si", "Ge", "Ge", "Si"], "positions_A": [[0.015, 0.026, 0.717], [1.936, 0.003, 2.131], [1.95, 1.948, 3.464], [0.032, 1.971, 4.826], [0.014, -0.007, 6.171], [1.965, -0.0, 7.629], [1.919, 1.971, 8.988], [0.029, 1.945, 10.372], [0.01, 3.854, 0.723], [1.964, 3.878, 2.105], [1.92, 5.812, 3.443], [0.009, 5.786, 4.804], [0.038, 3.886, 6.194], [1.937, 3.878, 7.6], [1.971, 5.786, 8.982], [0.033, 5.814, 10.364], [3.865, -0.031, 0.724], [5.823, -0.02, 2.1], [5.808, 1.951, 3.471], [3.846, 1.944, 4.853], [3.865, 0.025, 6.196], [5.793, 0.004, 7.576], [5.841, 1.948, 9.009], [3.848, 1.973, 10.4], [3.868, 3.907, 0.729], [5.795, 3.9, 2.075], [5.84, 5.808, 3.448], [3.872, 5.816, 4.832], [3.843, 3.855, 6.215], [5.822, 3.874, 7.546], [5.784, 5.809, 9.002], [3.845, 5.786, 10.393]]}}, "superlattice_before_relaxing": {"cell_A": [[7.758, 0.0, 0.0], [0.0, 7.758, 0.0], [0.0, 0.0, 32.772]], "symbols": ["Si", "Si", "Si", "Si", "Si", "Si", "Si", "Si", "Si", "Si", "Si", "Si", "Si", "Si", "Si", "Si", "Si", "Si", "Si", "Si", "Si", "Si", "Si", "Si", "Si", "Si", "Si", "Si", "Si", "Si", "Si", "Si", "Si", "Si", "Si", "Si", "Si", "Si", "Si", "Si", "Si", "Si", "Si", "Si", "Si", "Si", "Si", "Si", "Ge", "Si", "Si", "Si", "Ge", "Ge", "Si", "Si", "Ge", "Si", "Si", "Si", "Si", "Si", "Si", "Ge", "Ge", "Si", "Ge", "Si", "Si", "Ge", "Ge", "Ge", "Si", "Si", "Si", "Ge", "Si", "Ge", "Ge", "Si", "Ge", "Si", "Si", "Si", "Ge", "Si", "Si", "Si", "Ge", "Si", "Ge", "Si", "Si", "Si", "Si", "Ge"], "positions_A": [[0.0, 0.0, 0.674], [1.94, 0.0, 2.021], [1.94, 1.94, 3.369], [0.0, 1.94, 4.716], [0.0, 0.0, 6.064], [1.94, 0.0, 7.411], [1.94, 1.94, 8.759], [0.0, 1.94, 10.106], [0.0, 0.0, 11.454], [1.94, 0.0, 12.801], [1.94, 1.94, 14.149], [0.0, 1.94, 15.497], [0.0, 3.879, 0.674], [1.94, 3.879, 2.021], [1.94, 5.819, 3.369], [0.0, 5.819, 4.716], [0.0, 3.879, 6.064], [1.94, 3.879, 7.411], [1.94, 5.819, 8.759], [0.0, 5.819, 10.106], [0.0, 3.879, 11.454], [1.94, 3.879, 12.801], [1.94, 5.819, 14.149], [0.0, 5.819, 15.497], [3.879, 0.0, 0.674], [5.819, 0.0, 2.021], [5.819, 1.94, 3.369], [3.879, 1.94, 4.716], [3.879, 0.0, 6.064], [5.819, 0.0, 7.411], [5.819, 1.94, 8.759], [3.879, 1.94, 10.106], [3.879, 0.0, 11.454], [5.819, 0.0, 12.801], [5.819, 1.94, 14.149], [3.879, 1.94, 15.497], [3.879, 3.879, 0.674], [5.819, 3.879, 2.021], [5.819, 5.819, 3.369], [3.879, 5.819, 4.716], [3.879, 3.879, 6.064], [5.819, 3.879, 7.411], [5.819, 5.819, 8.759], [3.879, 5.819, 10.106], [3.879, 3.879, 11.454], [5.819, 3.879, 12.801], [5.819, 5.819, 14.149], [3.879, 5.819, 15.497], [0.015, 0.026, 16.888], [1.936, 0.003, 18.301], [1.95, 1.948, 19.634], [0.032, 1.971, 20.996], [0.014, 7.751, 22.342], [1.965, 7.758, 23.799], [1.919, 1.971, 25.159], [0.029, 1.945, 26.542], [0.01, 3.854, 16.894], [1.964, 3.878, 18.276], [1.92, 5.812, 19.613], [0.009, 5.786, 20.974], [0.038, 3.886, 22.364], [1.937, 3.878, 23.77], [1.971, 5.786, 25.152], [0.033, 5.814, 26.535], [3.865, 7.728, 16.894], [5.823, 7.739, 18.27], [5.808, 1.951, 19.641], [3.846, 1.944, 21.024], [3.865, 0.025, 22.367], [5.793, 0.004, 23.746], [5.841, 1.948, 25.179], [3.848, 1.973, 26.57], [3.868, 3.907, 16.899], [5.795, 3.9, 18.245], [5.84, 5.808, 19.618], [3.872, 5.816, 21.002], [3.843, 3.855, 22.386], [5.822, 3.874, 23.717], [5.784, 5.809, 25.172], [3.845, 5.786, 26.563], [0.015, 0.026, 27.955], [1.936, 0.003, 29.369], [1.95, 1.948, 30.702], [0.032, 1.971, 32.064], [0.01, 3.854, 27.961], [1.964, 3.878, 29.343], [1.92, 5.812, 30.681], [0.009, 5.786, 32.042], [3.865, 7.728, 27.962], [5.823, 7.739, 29.338], [5.808, 1.951, 30.709], [3.846, 1.944, 32.091], [3.868, 3.907, 27.967], [5.795, 3.9, 29.312], [5.84, 5.808, 30.686], [3.872, 5.816, 32.07]]}, "superlattice_after_relaxing": {"cell_A": [[7.758, 0.0, 0.0], [0.0, 7.758, 0.0], [0.0, 0.0, 32.772]], "symbols": ["Si", "Si", "Si", "Si", "Si", "Si", "Si", "Si", "Si", "Si", "Si", "Si", "Si", "Si", "Si", "Si", "Si", "Si", "Si", "Si", "Si", "Si", "Si", "Si", "Si", "Si", "Si", "Si", "Si", "Si", "Si", "Si", "Si", "Si", "Si", "Si", "Si", "Si", "Si", "Si", "Si", "Si", "Si", "Si", "Si", "Si", "Si", "Si", "Ge", "Si", "Si", "Si", "Ge", "Ge", "Si", "Si", "Ge", "Si", "Si", "Si", "Si", "Si", "Si", "Ge", "Ge", "Si", "Ge", "Si", "Si", "Ge", "Ge", "Ge", "Si", "Si", "Si", "Ge", "Si", "Ge", "Ge", "Si", "Ge", "Si", "Si", "Si", "Ge", "Si", "Si", "Si", "Ge", "Si", "Ge", "Si", "Si", "Si", "Si", "Ge"], "positions_A": [[0.002, -0.001, 0.651], [1.933, -0.001, 2.017], [1.934, 1.94, 3.365], [0.0, 1.94, 4.719], [-0.0, -0.001, 6.063], [1.94, -0.001, 7.409], [1.94, 1.939, 8.757], [-0.0, 1.938, 10.107], [-0.0, 0.001, 11.461], [1.946, 0.001, 12.805], [1.946, 1.942, 14.155], [-0.002, 1.939, 15.482], [0.001, 3.881, 0.658], [1.935, 3.881, 2.018], [1.938, 5.819, 3.367], [-0.002, 5.819, 4.713], [-0.0, 3.881, 6.063], [1.94, 3.88, 7.409], [1.94, 5.819, 8.758], [0.0, 5.82, 10.108], [0.0, 3.878, 11.453], [1.941, 3.877, 12.8], [1.944, 5.816, 14.148], [0.003, 5.819, 15.483], [3.877, 0.018, 0.684], [5.826, 0.005, 2.013], [5.825, 1.94, 3.367], [3.879, 1.939, 4.709], [3.88, 0.0, 6.059], [5.818, -0.0, 7.409], [5.819, 1.939, 8.757], [3.88, 1.939, 10.104], [3.88, -0.0, 11.452], [5.813, -0.001, 12.806], [5.813, 1.942, 14.151], [3.882, 1.96, 15.512], [3.878, 3.862, 0.682], [5.824, 3.875, 2.015], [5.821, 5.819, 3.359], [3.881, 5.819, 4.709], [3.88, 3.879, 6.059], [5.819, 3.879, 7.41], [5.819, 5.819, 8.759], [3.879, 5.819, 10.105], [3.879, 3.879, 11.451], [5.818, 3.879, 12.8], [5.815, 5.815, 14.153], [3.876, 5.797, 15.504], [-0.0, 0.001, 16.881], [1.935, 0.003, 18.284], [1.944, 1.948, 19.62], [0.036, 1.972, 20.996], [0.015, 7.748, 22.338], [1.965, 7.758, 23.8], [1.92, 1.973, 25.161], [0.032, 1.946, 26.547], [0.002, 3.878, 16.875], [1.965, 3.876, 18.253], [1.925, 5.81, 19.598], [0.013, 5.783, 20.964], [0.04, 3.887, 22.361], [1.937, 3.879, 23.77], [1.972, 5.784, 25.155], [0.035, 5.814, 26.54], [3.88, 7.754, 16.892], [5.824, 7.738, 18.283], [5.813, 1.953, 19.644], [3.842, 1.945, 21.014], [3.862, 0.027, 22.362], [5.791, 0.004, 23.745], [5.841, 1.95, 25.182], [3.847, 1.976, 26.578], [3.877, 3.882, 16.876], [5.794, 3.899, 18.243], [5.834, 5.804, 19.62], [3.867, 5.814, 21.001], [3.84, 3.853, 22.383], [5.822, 3.875, 23.714], [5.782, 5.808, 25.176], [3.843, 5.783, 26.572], [0.02, 0.028, 27.96], [1.937, 0.004, 29.384], [1.949, 1.944, 30.727], [0.021, 1.944, 32.082], [0.013, 3.853, 27.971], [1.959, 3.878, 29.367], [1.913, 5.817, 30.705], [-0.003, 5.815, 32.07], [3.86, 7.728, 27.967], [5.823, 7.739, 29.331], [5.809, 1.941, 30.709], [3.858, 1.939, 32.103], [3.865, 3.908, 27.986], [5.8, 3.901, 29.326], [5.846, 5.819, 30.686], [3.883, 5.821, 32.069]]}, "run_times": ["r²SCAN+rVV10 relaxation of a strained layer in VASP, 2 runs (4 to 32 atoms): 111 to 458 s each on 16 vCPUs (AMD EPYC).", "r²SCAN and HSE06 levels of a strained layer in VASP, 2 runs (4 to 32 atoms): 34 to 1,633 s each on 16 vCPUs (AMD EPYC, Intel Xeon).", "r²SCAN levels of a strained layer, without and with spin–orbit coupling, in VASP, 2 runs (4 to 32 atoms): 35 to 369 s each on 16 vCPUs (AMD EPYC, Intel Xeon).", "r²SCAN relaxation of the superlattice in VASP (96 atoms): 1,446 s on 60 vCPUs (AMD EPYC)."]}